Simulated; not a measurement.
{"material": "amorphous Zr₅₇Ta₄₃ oxide", "nominal_atomic_percent": {"O": 68.9, "Ta": 13.37, "Zr": 17.73}, "how_its_cells_were_made": "The learned potential PET-MAD-S 1.6 cooled 6 melts of about 102 atoms (starting temperature 3700 to 4500 K) at 81 to 99 K/ps, with its pressure corrected to DFT's, to 45% of their starting temperature, and then to 300 K in a few ps. VASP, in r²SCAN+rVV10 without spin, then relaxed each glass's atoms and volume at 0 K. Springs kept the hot anions from pairing. So fast a quench leaves more disorder than a real glass has, and the composition may really crystallise or unmix.", "cell": "Number 2 of 6. One cell's values scatter about the glass's.", "atoms_in_the_cell": {"O": 71, "Ta": 14, "Zr": 18}, "structure": {"method": "A learned potential's quench, last relaxed in r²SCAN+rVV10 by our DFT code.", "cubic_cell_side_angstrom": 11.13, "positions_angstrom": {"O": [[8.71, 2.59, 2.87], [4.93, 3.45, 3.18], [8.14, 4.95, 1.59], [2.14, 5.2, 7.33], [3.08, 7.23, 1.06], [8.21, 5.21, 6.27], [8.52, 2.08, 5.79], [10.65, 0.6, 0.61], [5.07, 0.1, 11.01], [0.27, 0.23, 3.43], [3.93, 0.68, 8.58], [10.72, 2.47, 4.31], [5.96, 4.1, 0.8], [8.31, 8.21, 1.49], [9.08, 3.02, 0.3], [2.08, 11.04, 10.75], [6.98, 1.51, 8.23], [10.95, 10.64, 5.96], [1.81, 8.51, 3.62], [9.65, 6.2, 11.05], [10.65, 2.67, 9.4], [0.22, 2.93, 1.89], [0.79, 2.43, 7.06], [11.08, 7.97, 7.87], [5.83, 4.08, 8.22], [0.92, 4.49, 10.72], [10.83, 4.71, 5.61], [4.45, 9.77, 6.91], [1.78, 6.02, 4.77], [9.7, 0.4, 9.0], [8.42, 3.91, 8.69], [8.66, 0.06, 2.1], [3.7, 3.24, 7.27], [6.94, 7.52, 4.31], [7.92, 10.3, 10.91], [2.61, 0.15, 5.91], [10.62, 7.66, 5.32], [0.44, 9.14, 1.09], [10.05, 4.79, 3.23], [6.73, 5.75, 10.01], [5.44, 1.26, 6.22], [10.99, 5.49, 8.39], [5.07, 4.83, 5.51], [6.19, 9.69, 2.07], [3.98, 0.74, 3.54], [4.17, 6.61, 3.51], [10.14, 8.93, 9.97], [3.26, 2.0, 1.11], [4.09, 5.71, 9.08], [8.71, 6.91, 8.67], [8.47, 10.11, 6.98], [6.18, 6.36, 7.19], [1.16, 7.05, 10.5], [6.41, 1.52, 2.12], [2.66, 4.46, 2.39], [9.61, 9.24, 3.34], [7.29, 4.64, 4.03], [2.05, 2.24, 9.68], [1.96, 8.6, 6.26], [2.09, 2.68, 4.27], [5.76, 6.81, 1.42], [7.18, 1.78, 10.97], [2.8, 8.98, 9.18], [1.01, 10.78, 8.3], [3.83, 6.94, 6.38], [3.49, 9.7, 1.29], [6.74, 10.57, 4.77], [0.65, 5.77, 1.96], [3.73, 4.85, 0.24], [4.74, 2.66, 9.92], [4.31, 9.0, 4.19]], "Ta": [[6.64, 5.87, 5.25], [3.44, 2.38, 2.95], [6.7, 0.05, 0.84], [10.55, 7.07, 9.53], [7.43, 2.96, 1.42], [1.93, 5.67, 0.61], [2.7, 9.84, 7.55], [5.17, 4.54, 10.11], [10.3, 1.4, 2.46], [2.98, 7.54, 4.78], [4.11, 5.25, 7.19], [3.51, 1.13, 10.56], [7.63, 5.51, 8.17], [5.04, 2.08, 7.91]], "Zr": [[9.68, 9.7, 0.89], [4.6, 5.14, 2.17], [4.52, 8.4, 2.21], [7.66, 9.22, 3.49], [0.43, 0.9, 9.88], [1.07, 3.74, 8.55], [2.12, 8.93, 0.09], [0.14, 9.27, 4.4], [8.64, 2.11, 9.5], [9.08, 3.77, 4.79], [10.18, 4.57, 1.19], [0.89, 1.27, 5.52], [7.48, 0.58, 6.38], [7.62, 6.57, 0.65], [0.84, 4.39, 3.75], [10.22, 9.89, 7.83], [0.45, 6.36, 6.49], [4.57, 10.79, 5.14]]}}, "density": {"method": "The volume that VASP's r²SCAN+rVV10 gave after the learned potential's quench.", "known_error": "It was 4% from the measured density (root mean square) in 45 oxide glasses and dense films.", "g_per_cm3": 6.4}, "thermal_conductivity": {"method": "Calculated by the harmonic theory of Allen and Feldman, in r²SCAN+rVV10 without spin, by our plane-wave PAW DFT code. That relaxed the cell's atoms again at its volume, to 0.003 eV/Å, and found its force constants by perturbation theory, at 500 eV and Γ. They were interpolated to 4×4×4 wavevectors, with the long-ranged forces of the Born charges. A mode's diffusivity sums its couplings to the others by the heat flux, and we gave that sum's delta function a Gaussian's standard deviation of 1.1 meV, which is four spacings of the lower half of the modes. The modes have Bose–Einstein statistics, and the structure is frozen at every temperature. Anharmonicity, the long free paths of sound waves, any electrons' heat and a film's interfaces are left out.", "known_error": "It usually reads low, and it failed its check on films. For about 55 bulk oxide glasses at room temperature, it gave a median 0.8 of the measured value, and 0.65 to 1.1 for eight in ten. About a quarter of those were measured as diffusivities, which we multiplied by our own heat capacities. For 19 oxide and nitride films the median was 0.8 too, but that range was 0.5 to 1.6, and it predicted the changes between one laboratory's films no better than assuming none. In–Zn and In–Ga–Zn oxides read 0.45 to 0.75, and no oxide of Hf or Zr could be checked. Other temperatures are nearly unchecked, and the cold values can be much lower still, as Si₃N₄'s was at 100 K.", "at_300_k_w_per_m_k": 0.794, "along_x_y_and_z_at_300_k_w_per_m_k": [0.814, 0.767, 0.8], "by_temperature_w_per_m_k": {"100 K": 0.389, "150 K": 0.541, "200 K": 0.652, "250 K": 0.734, "300 K": 0.794, "400 K": 0.87, "500 K": 0.913, "600 K": 0.939}}, "dielectric_response": {"method": "Perturbation theory in r²SCAN+rVV10 by our DFT code, on a shifted 2×2×2 mesh, with the ions' part from the harmonic modes at Γ. One soft mode can dominate that part in a cell.", "known_error": "These weren't themselves checked against measurements. In 356 oxide cells both constants were a median 2% above those of a method in VASP, whose static constant erred by about 25% against measured oxides. That one was 1.6 to 1.8 times too high for five of nine films with much La or Zr, and only 0.4 to 0.6 of the four highest measured constants, those of Nb₂O₅, SrTa₂O₆, LaLuO₃ and a bismuth borate.", "electronic_dielectric_constant": 4.42, "static_dielectric_constant": 20.5, "mean_born_charges_e": {"O": -2.51, "Ta": 5.94, "Zr": 5.29}}, "run_times": ["r²SCAN+rVV10 relaxation, perturbation theory with a field and Allen–Feldman sums in our DFT code (103 atoms): 772 s on 16 vCPUs (AMD EPYC)."]}